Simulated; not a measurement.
{"formula": "Mg6Ga8Al", "space_group": "R-3", "property": "plasma frequency and Fermi velocity", "method": {"name": "r²SCAN", "program": "The DFT code and BoltzTraP2 26.3.1", "known_error": "In our tests on 28 metals, its plasma frequencies missed the measured ones by 13% in the median and were mostly too high, most of all in the magnets Fe and FeSn, at 1.7 and 2.6 times the measured."}, "notes": ["BoltzTraP2 interpolated the bands from 7790 irreducible k-points. The sums over the Fermi surface are at 300 K, without spin–orbit coupling. The plasma frequency is Drude's, unscreened. All electrons are taken to have one mean free path λ, which isn't calculated. Correlations that make electrons heavier are left out."], "structure": {"cell": {"a": 7.71, "c": 17.183}, "sites": [["Mg", "18f", 0.0141, 0.2669, 0.7227], ["Ga", "6c", 0, 0, 0.3878], ["Ga", "18f", 0.0015, 0.6088, 0.7853], ["Al", "3a", 0, 0, 0]], "relaxed_in": "r²SCAN", "starting_structure": "a calculated one from the Alexandria database"}, "values": {"plasma_frequency_eV": 5.96, "rms_fermi_velocity_1e5_m_per_s": 8.49, "resistivity_times_mean_free_path_1e-16_ohm_m2": 12.5, "lowest_plasma_frequency_eV": 5.84, "highest_plasma_frequency_eV": 6.01, "resistivity_times_mean_free_path_along_best_axis_1e-16_ohm_m2": 12.3, "resistivity_times_mean_free_path_along_worst_axis_1e-16_ohm_m2": 12.9}, "ground_state": {"method": "r²SCAN", "program": "dft", "energy_above_hull_meV_per_atom": 137, "magnetic_order": "none"}, "notes_on_the_results": {"notes": ["The plasma frequency is 6.01 eV in the ab plane and 5.84 along c, with a root mean square of 5.96. On their own k-mesh, these sums have 0.37 states per eV and atom at the Fermi level.", "The resistivity times λ is 12.3 × 10⁻¹⁶ Ω m² in the ab plane and 12.9 along c, with a harmonic mean of 12.5."]}, "run_times": {"this_property": ["r²SCAN single point with band energies, 15 runs (15 atoms, 162 k-points): from 5 s (bands at 56 k-points) to 3.4 min (bands at 1,948 k-points) on 16 vCPUs, summing to 15 min.", "BoltzTraP2, band interpolation and Boltzmann transport, 5 runs (15 atoms, 8 bands): from 6 s (56 irreducible k-points) to 38 s (2,613 irreducible k-points) on 4 vCPUs (AMD EPYC), summing to 70 s.", "BoltzTraP2, band interpolation and Boltzmann transport (15 atoms, 8 bands, 7,790 irreducible k-points): 2.3 min on 32 vCPUs (AMD EPYC).", "Together these used 5.4 vCPU-hours."]}}